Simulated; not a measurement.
{"formula": "NaAl2WO6", "space_group": "C2/c", "property": "magnetic ground state among collinear orders", "method": {"name": "r²SCAN+U (U = 3 eV on W)", "program": "dft", "known_error": "On oxides and halides with a U in our tests, it told rightly whether a magnet has a net moment or is an antiferromagnet in 158 of 184, missed measured ordered moments by 0.3 μB on average, and gave an order to 10 of 11 that really have none. Its competing phases and elements may have used any of our builds. Put on one zero, their energies agreed within 0.13 meV per atom in nine of ten, but about one magnetic run in fifty ended in another state."}, "notes": ["The moments are spins alone, and a site's is that within a sphere whose radius is about 0.4 of its atom's shortest bond. That holds only a third to three quarters of a 4d or 5d ion's spin.", "The values with spin–orbit coupling rest on a further run, with no atom moved and the spins started along c. All the others leave it out.", "The gap in r²SCAN+U may be too narrow, but a U on Mo or W can also open a gap in a crystal that is really a metal.", "The magnetic orders were compared without spin–orbit coupling, which is strong on W, and can change which is lowest.", "A U can give moments to a compound with one d electron that really has none, as it does the metal SrVO₃, and VO₂, whose ions really pair."], "caution": "Some of these results are doubtful; see the notes after them.", "structure": {"cell": {"a": 9.483, "b": 9.482, "c": 5.174, "beta": 99.42}, "sites": [["Na", "4e", 0, 0.0833, 0.25], ["Al", "8f", 0.1907, 0.4145, 0.3079], ["W", "4e", 0, 0.7321, 0.25], ["O", "8f", 0.0999, 0.2904, 0.0885], ["O", "8f", 0.1261, 0.1191, 0.659], ["O", "8f", 0.1456, 0.4255, 0.629]], "relaxed_in": "r²SCAN+U (U = 3 eV on W)", "starting_structure": "a calculated one from the Alexandria database"}, "values": {"magnetic_order": "antiferromagnetic", "kind_of_order_is_decided_in_this_method": true, "net_moment_μB_per_formula_unit": 0.0, "site_moments_μB": {"W": [0.42, -0.42]}, "with_spin_orbit": {"sizes_of_spin_moments_μB": {"W": 0.41}}, "without_it_on_the_same_k_points": {"sizes_of_spin_moments_μB": {"W": 0.42}}, "list_of_orders": [{"order": "the ground state's order (spins opposed in all of the W–W pairs at 5.03 Å, none at 5.11 Å and all at 6.71 Å)", "energy_meV_per_magnetic_atom": -2.4}, {"order": "spins opposed in none of the W–W pairs at 5.03 Å, half at 5.11 Å and half at 6.71 Å", "energy_meV_per_magnetic_atom": -2.3}, {"order": "spins opposed in all of the W–W pairs at 5.03 Å, all at 5.11 Å and none at 6.71 Å", "energy_meV_per_magnetic_atom": -2.1}, {"order": "spins opposed in half of the W–W pairs at 5.03 Å, all at 5.11 Å and half at 6.71 Å", "energy_meV_per_magnetic_atom": -1.2}, {"order": "parallel spins", "energy_meV_per_magnetic_atom": 0}]}, "ground_state": {"method": "r²SCAN+U", "program": "dft", "energy_above_hull_meV_per_atom": 75}, "notes_on_the_results": {"notes": ["By their coarse meshes of k-points, the list's energies can be several meV off.", "The lowest calculated mixture of competing phases rests on the fitted energy of W, with which that metal's compounds are usually off by 0.1 eV for each of its atoms, and seldom by over 0.3. Alloys and other metal-rich compounds of W are left out in r²SCAN+U, and one of them might lower the mixture.", "Spins are opposed in all of the W–W pairs at 5.03 Å and in none at 5.11 Å. The spins form alternating (100) layers, 4.7 Å apart.", "This is the lowest state found from 11 collinear starts. The list's distances and energies, per W, are from rougher runs with fewer k-points, on the structure relaxed from parallel spins. With the full k-points, and relaxed only where that promised a gain, this state lies 2.4 meV per W below parallel spins. Relaxing this order promised next to no gain, so its structure is the one to which the parallel start relaxed. The list leaves out further states, from −1.1 up.", "The electrons with a U may settle in several states, and this is the lowest that a search found in this cell."]}}